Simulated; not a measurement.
{"formula": "CuScHfS4", "space_group": "Imma", "property": "point defect", "of": {"defect": "N on S's site", "site": ["S", "8h", 0, 0.0076, 0.2493]}, "method": {"name": "HSE06 supercell at one k-point, with the atoms held where r²SCAN left them after a search in PBEsol, and corrected for its size", "program": "VASP 6.6.1, with our DFT code for the band gap and the permittivities, and pydefect 0.10.1 for the correction"}, "notes": ["Only the nearest neighbours are listed, so longer bonds may be left out.", "A shallow level's depth isn't the hybrid's own, since the model takes its mass and permittivity from the study in r²SCAN.", "The remaining notes are on the crystal's structure and ground state.", "r²SCAN puts Cu's and Ag's filled d levels too high, so such a compound's gap is typically 0.6 to 1.1 eV too narrow, and can close."], "caution": "Some of these results are doubtful; see the notes after them.", "structure": {"cell": {"a": 7.343, "b": 7.343, "c": 10.401}, "sites": [["Cu", "4e", 0, 0.25, 0.6202], ["Sc", "4a", 0, 0, 0], ["Hf", "4c", 0.25, 0.25, 0.25], ["S", "8h", 0, 0.0076, 0.2493], ["S", "8i", 0.2442, 0.25, 0.0066]], "relaxed_in": "r²SCAN", "starting_structure": "a calculated one from the Alexandria database"}, "values": {"host_band_gap_eV": 0.9, "stable_charges": [0, -1], "transition_levels": [{"charges": "0/-1", "above_valence_band_eV": 0.01, "below_conduction_band_eV": 0.89, "kind": "shallow acceptor"}]}, "ground_state": {"method": "r²SCAN", "program": "our DFT code", "energy_above_hull_meV_per_atom": 0, "magnetic_order": "none"}, "notes_on_the_results": {"notes": ["Charges from +1 to −1 were calculated, in a supercell of 56 atoms whose images lie 10.4 Å apart. There, at one mean-value k-point, away from Γ, VASP relaxed eleven defect structures with PBEsol, and then, with r²SCAN, the best at each charge that the defect held. A relaxation stops, often at its first step in the second functional, once it is predicted to gain under 4 meV more in the first or 8 meV in the second, and that gain is counted. One that runs out of steps may have up to 50 meV left. The size correction (after Kumagai and Oba) uses a static permittivity of 18 to 27 by axis, from our DFT code's perturbation theory with r²SCAN. That functional gives this crystal a direct gap of only 0.18 eV, so the permittivity is a rough one, from a coarse k-mesh that avoids the points of high symmetry. Of two sites it is on the one that is lowest at a charge of −1, by 0.22 eV in PBEsol. Its other charges were started only there, and on another site its levels may differ.", "VASP then ran HSE06 on two of the defect's structures and on the perfect cell, with the atoms held. Those are the states that were stable in r²SCAN or might become so, and the hybrid hasn't tested any other charge. The valence-band top is the perfect cell's highest level, moved by r²SCAN's step from its k-point to the true top, and the gap of 0.9 eV is HSE06's by our DFT code. These values leave out spin–orbit coupling, which hardly changes the ground state's gap.", "As the Fermi level rises through the gap, the defect's charge goes from 0 to −1. (0/−1) is shallow: no deeper state of its hole was found, and a hydrogen-like model with a calculated band mass of 0.47 free-electron masses binds it by roughly 0.014 eV. No positive state was found to be stable in the gap.", "Counting from the valence-band top, the study from r²SCAN's energies, in the same gap, has (0/−1) shallow, about 0.014 eV from the valence-band top by a hydrogen-like model.", "At a charge of −1, it has 2 Hf at 2.00 Å and 1 Sc at 2.10 Å, where S had 1 Cu at 2.33 Å, 2 Hf at 2.56 Å and 1 Sc at 2.59 Å (of which 1 Cu is now 3.56 Å away), and lies 0.6 Å off the site.", "In HSE06 some of the charge is in a band at a charge of 0, so that state is left out.", "These further numbers aren't settled. A state at a charge of 0 isn't counted, since some of the charge is in a band. If it is counted, then by HSE06's own states, at 0 and −1, (0/−1) lies 0.04 eV above the valence-band top. The energy of so spread a hole depends on the cell. At its one k-point, the perfect crystal's highest filled level lies 0.20 eV below the valence-band top, and the hole gains up to 0.12 eV by exchange with itself."], "on_the_method": {"known_error": "Only two deep acceptors' levels were checked, which were 0.06 and 0.13 eV deeper than measured."}}, "run_times": {"this_property": ["Our DFT code, r²SCAN single point (14 atoms, 3×3×3 k-mesh): 8 s on 4 vCPUs (Intel Xeon).", "Our DFT code, HSE06 single point, 2 runs (14 atoms, 4×4×4 k-mesh): 56 to 70 s each on 16 vCPUs (Intel Xeon).", "Our DFT code, HSE06 single point with band energies (14 atoms, 4×4×4 k-mesh, bands at 4 k-points): 2.4 min on 16 vCPUs (Intel Xeon).", "Our DFT code, r²SCAN single point with band energies (14 atoms, 4×4×4 k-mesh, bands at 4 k-points): 14 s on 4 vCPUs (Intel Xeon).", "Our DFT code, r²SCAN DFPT permittivity and Born charges with their ground state (14 atoms, 3×3×3 k-mesh): 2.5 min on 16 vCPUs (Intel Xeon).", "Our DFT code, r²SCAN DFPT Γ-point phonons with their ground state (14 atoms, 3×3×3 k-mesh): 11 min on 16 vCPUs (Intel Xeon).", "pydefect, finite-size charge corrections, 11 runs: 1 to 2 s each on 4 vCPUs (AMD EPYC), summing to 17 s.", "Its runs, timed or not, include those on the perfect crystal, and the semilocal search for the defect's structures."]}}